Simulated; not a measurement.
{"formula": "KLuW2O8", "space_group": "C2/c", "property": "relaxed structure and ground state", "method": {"name": "SCAN", "program": "VASP 6.6.1", "in_general": "The crystal is relaxed with density functional theory in VASP, a plane-wave PAW code, using SCAN, a meta-GGA functional, with spin. DFT starts from a learned potential's guess (PET-MAD or PET-OMat) where that lies near the starting structure, and from the starting structure too where the guess goes far. A few collinear magnetic orders are tried wherever a moment survives, and the relaxation keeps the starting symmetry unless such an order lowers it. All this is at 0 K, for perfectly ordered crystals, without zero-point energy, spin–orbit coupling, a Hubbard U or long-range dispersion forces. VASP gives the energies, forces and stresses, and our own optimiser moves the atoms and the cell, with the stress corrected for the finite cutoff."}, "structure": {"cell": {"a": 10.584, "b": 10.194, "c": 7.494, "beta": 130.89}, "sites": [["K", "4e", 0, 0.2003, 0.25], ["Lu", "4e", 0, 0.7728, 0.25], ["W", "8f", 0.198, 0.4986, 0.2374], ["O", "8f", 0.0229, 0.3905, 0.968], ["O", "8f", 0.1244, 0.0835, 0.6879], ["O", "8f", 0.1925, 0.4219, 0.445], ["O", "8f", 0.2223, 0.1578, 0.1213]], "relaxed_in": "SCAN", "starting_structure": "a measured one from the Crystallography Open Database", "before_relaxation": {"space_group": "C2/c", "cell": {"a": 10.591, "b": 10.245, "c": 7.5, "beta": 130.73}, "sites": [["K", "4e", 0, 0.201, 0.25], ["Lu", "4e", 0, 0.7718, 0.25], ["W", "8f", 0.1971, 0.4999, 0.2356], ["O", "8f", 0.0233, 0.3894, 0.9686], ["O", "8f", 0.1266, 0.083, 0.6891], ["O", "8f", 0.1901, 0.4232, 0.4421], ["O", "8f", 0.2212, 0.1588, 0.1218]]}}, "values": {"volume_Å3_per_atom": 12.73, "density_g_per_cm3": 7.71, "formation_energy_eV_per_atom": -2.747, "band_gap_eV": 4.09, "least_direct_gap_eV": 4.1, "magnetic_order": "none"}, "measured": ["Measured at an unlisted temperature: a = 10.591 Å, b = 10.245 Å, c = 7.500 Å and β = 130.73° (Wang et al., Crystal Growth & Design, 2005; COD 4505086). The relaxed volume is 0.9% smaller. In the measured cell, the relaxed fractional coordinates put every atom within 0.03 Å of its measured place."], "notes_on_the_results": {"notes": ["Relaxed KLuW₂O₈: space group C2/c, 24 atoms in the primitive cell, 12.73 Å³ per atom, 7.71 g/cm³", "Neighbours: K has 12 O at 2.74 to 3.33 Å [2 more O at 3.85 Å]. Lu has 8 O (6 at 2.21 to 2.28 and 2 at 2.69 Å). W has 6 O at 1.78 to 2.30 Å [WO₆ octahedron, uneven bonds, angles 72 to 104°]. O1 has 2 W at 1.96 and 2.10 Å, 1 Lu at 2.23 Å and 1 K at 2.99 Å. O2 has 1 W at 1.78 Å, 1 Lu at 2.21 Å and 2 K at 2.87 and 3.33 Å. O3 has 2 W at 1.78 and 2.30 Å (133° apart) and 2 K at 2.74 and 2.76 Å. O4 has 1 W at 1.82 Å, 2 Lu at 2.28 and 2.69 Å and 1 K at 3.10 Å. The shortest W–W distance is 3.27 Å, Lu–W 3.53 Å, K–W 3.61 Å and K–Lu 3.76 Å.", "Formation energy: −2.747 eV per atom, from bcc K (space group Im-3m), hcp Lu (space group P6_3/mmc, ferromagnetic in SCAN, unlike the real metal), bcc W (space group Im-3m) and O₂ molecules.", "Magnetism: no moments survive from a start with parallel spins.", "Band gap (SCAN): 4.09 eV, indirect, from a point near k = (0.21, 0.4, −0.16) to a point near k = (0, 0.4, 0). At their nearest, the two edges' k-points lie 0.14 Å⁻¹ apart. The least direct gap is 4.10 eV, at a point near k = (0, 0.42, 0). Here k is in the reciprocal axes of the conventional cell."]}, "run_times": {"this_calculation": ["VASP, SCAN single point, 2 runs (24 atoms): 6.4 min (4×4×4 k-mesh) and 42 min (16 k-points, spin-polarised, light settings) on 16 vCPUs (AMD EPYC).", "The learned potential PET-OMat, finite-difference Hessian to precondition DFT's relaxation (24 atoms): 13 s on 4 vCPUs (AMD EPYC).", "VASP, SCAN relaxation (24 atoms, 16 k-points, 17 steps): 62 min on 16 vCPUs (Intel Xeon).", "VASP, SCAN single point with band energies (24 atoms, 3×3×3 k-mesh, bands at 123 k-points): 26 min on 16 vCPUs (AMD EPYC).", "Together these used 36 vCPU-hours."]}}